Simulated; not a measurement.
{"formula": "K3HgMn2Cl9", "space_group": "P-3m1", "property": "refractive index and optical absorption", "method": {"name": "r²SCAN+U+rVV10 by independent particles, moved to HSE06's gap, without excitons, local fields, phonons or spin–orbit coupling", "program": "dft", "known_error": "We have no test on magnets, and in our tests on 54 other crystals with direct gaps over 1.2 eV, it missed the refractive index measured below the gap by 3% on average."}, "notes": ["In a magnet one shift for all transitions is crude, and those within an ion's own shell, which colour many such crystals, are missing. If p, d or f levels of Hg form a band edge, spin–orbit coupling mixes them, which can brighten a weak or forbidden transition, though not one that parity forbids, and can shrink the spread between polarisations.", "The onsets share the error of HSE06's gap. We have no test on such magnets, and in our tests on 44 magnetic insulators of 3d metals HSE06 missed the measured gap by 0.7 eV on average.", "The remaining notes are on the crystal's structure and ground state.", "In our tests on five chlorides and bromides, the gap in r²SCAN with a U was up to 1.5 eV too narrow.", "r²SCAN+U+rVV10 can choose the wrong magnetic order, or give one to a crystal that really has none."], "structure": {"cell": {"a": 7.169, "c": 8.8}, "sites": [["K", "1a", 0, 0, 0], ["K", "2d", "1/3", "2/3", 0.3363], ["Hg", "1b", 0, 0, 0.5], ["Mn", "2d", "1/3", "2/3", 0.8412], ["Cl", "3e", 0.5, 0, 0], ["Cl", "6i", 0.1711, 0.8289, 0.6744]], "relaxed_in": "r²SCAN+U+rVV10 (U = 1.7 eV on Mn)", "starting_structure": "a calculated one from the Alexandria database"}, "values": {"refractive_index_at_long_wavelengths": 1.81, "electronic_permittivity": 3.27, "refractive_index_at_589_nm": 1.87, "refractive_index_at_589_nm_by_polarisation": {"across c": 1.87, "along c": 1.86}, "birefringence_at_long_wavelengths": 0.005, "birefringence_at_589_nm": 0.015, "abbe_number": 16, "onset_of_direct_absorption_at_1_per_μm_eV": 2.99, "onset_above_band_gap_eV": 0.17, "onset_of_direct_absorption_at_10_per_μm_eV": 3.83, "direct_absorption_at_589_nm_per_μm": 0, "efficiency_of_an_ideal_solar_cell_0.5_μm_thick_by_direct_absorption_percent": 4.7}, "ground_state": {"method": "r²SCAN+U+rVV10", "program": "dft", "energy_above_hull_meV_per_atom": 50, "magnetic_order": "antiferromagnetic"}, "notes_on_the_results": {"notes": ["Every transition is moved up by 0.75 eV, which makes the least direct gap 2.86 eV, as in HSE06. The band gap in HSE06 is 2.82 eV, and without phonons nothing is absorbed between the two.", "The transition across r²SCAN+U+rVV10's least direct gap, at Γ, is weak: its Kane energy 2|p|²/m is 0.53 eV, as a mean over polarisations (0.79 across c and 0.00 along c). That is summed over the 2 transitions within about 0.03 eV of the lowest. The first transition at that point whose mean Kane energy is 1 eV or more lies 1.30 eV higher.", "Some polarisation reaches 1 per μm at 2.94 eV, and at 3.44 eV all of them do, a spread of 0.50 eV. By axis, it is first reached at 2.94 eV across c and 3.44 eV along c.", "Up to 10 eV, the mean ε₂, smoothed by 0.1 eV, has peaks of 0.98 at 3.9 eV, 1.7 at 4.6 eV and 3.1 at 6.9 eV.", "Sunlight (AM1.5G) offers 3.0 mA/cm² above the band gap of 2.82 eV, of which a film 500 nm thick on a mirror, with no reflection at its front, absorbs 2.0. With only the radiative loss of a perfect absorber with that gap, a film's efficiency would be 4.7%."]}, "run_times": {"this_property": ["HSE06 single point with band energies (15 atoms, 18 k-points, bands at 2 k-points, spin-polarised): 53 s on 16 vCPUs (Intel Xeon).", "r²SCAN+U+rVV10 single point with independent-particle optics (15 atoms, 135 k-points, 151 bands, k·p interpolation between the k-points, spin-polarised): 1.9 min on 16 vCPUs (Intel Xeon).", "r²SCAN+U+rVV10 single point with independent-particle optics (15 atoms, 135 k-points, 1 k-point for the optics, 37 empty bands, spin-polarised): 67 s on 16 vCPUs (Intel Xeon).", "Together these used 62 vCPU-minutes."]}}